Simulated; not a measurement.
{"formula": "Ti2IrAu", "space_group": "P4/mmm", "property": "Bader charges", "method": {"name": "r²SCAN, with Bader's analysis of the density", "program": "our DFT code", "known_error": "In our tests on over 100 crystals, our DFT code's and VASP's mean charges of an element differed by 0.01 e in the median, and by about 0.3 e at most, in perchlorates, where our DFT code's match a calculation with all the electrons."}, "notes": ["A Bader charge is not an oxidation state: in a salt it's usually smaller, and in an alloy it also counts how the atoms share the space.", "Our own script averages the atoms' charges, and gives any maximum of the density on a bond between two like atoms of a non-metal or metalloid to those atoms.", "Electrons between the atoms, as in an electride, count as an atom's unless the density has a maximum there.", "The values leave out spin–orbit coupling.", "The remaining notes are on the crystal's structure and ground state.", "r²SCAN can give a metal moments that are too large, or that the real one lacks, and can choose the wrong order."], "values": {"mean_charges_e": {"Ti": 1.41, "Ir": -1.64, "Au": -1.18}, "mean_basin_volumes_Å3": {"Ti": 10.0, "Ir": 21.3, "Au": 22.3}}, "structure": {"cell": {"a": 2.911, "c": 7.5}, "sites": [["Ti", "2g", 0, 0, 0.2309], ["Ir", "1c", 0.5, 0.5, 0], ["Au", "1d", 0.5, 0.5, 0.5]], "relaxed_in": "r²SCAN", "starting_structure": "a calculated one from the Alexandria database"}, "ground_state": {"method": "r²SCAN", "program": "our DFT code", "energy_above_hull_meV_per_atom": 32, "magnetic_order": "antiferromagnetic"}, "run_times": {"this_property": ["Our DFT code, r²SCAN single point with Bader charges (8 atoms, 1,536 k-points, spin-polarised): 43 s on 16 vCPUs (AMD EPYC)."]}}